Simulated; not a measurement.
{"material": "YNi₅ on GaN(0001)", "family": "contacts to nitride semiconductors", "design": {"semiconductor": "GaN", "face": "(0001)", "contact": "YNi5"}, "name": "YNi₅ on GaN(0001)", "semiconductor": "GaN", "semiconductor_face": "(0001)", "contact": "YNi5", "contact_structure": "relaxed from COD 1537724", "contact_space_group": "P6/mmm", "spin": "collinear, started from parallel moments", "terminating_element": null, "segregated_element": null, "method": "Periodic cells of alternating semiconductor and contact, each with two interfaces and its own orientation of the contact, which takes the strain. The learned potential PET-MAD chose each cell's endings and arrangement. Our DFT code then relaxed all but the semiconductor's middle in r²SCAN (PAW, 480 eV). A barrier joins r²SCAN's Fermi level to the bulk's HSE06 band edges through the electrostatic potential in that middle, with spin–orbit coupling in the valence edge. It is the named face's, and the interface energy is the mean of that face's and the opposite one's. The interface energy is against the bulk semiconductor and the strained contact, whose strain energy is r²SCAN's, at the chemical potentials given, which are in the middle of any range that is left free, and against the pure element for any added atoms. What any stress in that crystal adds to their difference is taken out. The comparison with measurements doesn't test that strain energy. The interface energy with no reservoir has each cell at the potentials that favour it least, of those that the two crystals allow. A relaxation has settled once its forces are under 0.12 eV/Å and the next step promises under 0.03 eV, or once they are under 0.35 eV/Å and two steps have gained under 0.03 eV.", "check_against_measurements": {"summary": "This method failed its comparison with measurements on such contacts. Against published electron barriers of 13 contacts on GaN and AlN, it was 1.16 eV off (root mean square), though studies of n-type and p-type layers differ by more than that among themselves. Within one study, the difference between two contacts was 1.00 eV off, which is worse than the 0.42 eV of predicting none. AlGaN₂, BN, most compounds and interface energies are unchecked. That comparison came before the search was made to favour stoichiometric faces, and a rerun of most of its cases was still worse than predicting none. The calculated gaps of GaN and AlN are 3.15 and 5.61 eV, against a measured 3.43 (Liu et al., MRS Proceedings) and 6.02 (Physical Review B 82, 075208, 2010). So these values are this method's, and aren't known to be a real contact's.", "properties": {}}, "notes": ["with one cell, the barrier is that of the arrangement found, and another search could give a different one", "on this polar face the barrier is rough, as the potential's slope in the semiconductor's middle is followed in a straight line to the face", "every interface is clean and at 0 K; the search lets the outer 3 to 4 Å of each crystal mix, which for a reactive metal can take up most or all of the contact, as that may be only 11 Å thick", "the search is short and can miss the lowest arrangement, and the barriers have no image lowering or band bending", "the k-mesh is shifted to leave out the zone's centre, so states at a band's very edge aren't sampled; a negative barrier means that the Fermi level lies in the band, and its size is rough", "VASP supplied the band edges' small steps from the k-mesh to the true extrema, and the spin–orbit shift", "in choosing the cells, any more or less N than a stoichiometric face has was priced at whichever end of the semiconductor's range of chemical potentials favours it least", "the search could add or remove outer atoms, so the element that meets the contact needn't be the one that usually ends this face"], "electron_barrier_eV": 1.5, "hole_barrier_eV": 1.65, "hse06_band_gap_eV": 3.15, "interface_energy_J_per_m2": 1.28, "interface_energy_with_no_reservoir_J_per_m2": 1.69, "values_are": "means over the cells", "cells_without_a_result": 0, "barrier_standard_error_eV": 0.27, "barrier_standard_error_is": "from the 0.27 eV by which such a contact's cells usually scatter", "chemical_potentials_against_the_elements_eV": {"Ga": -0.65, "N": -0.65, "Y": -0.9, "Ni": -0.18}, "cells": [{"contact_face": "(0001)", "contact_strains_percent": [0.5, 0.5], "area_angstrom2": 61.6, "formula": "Ga63N63Ni47Y13", "electron_barrier_eV": 1.5, "hole_barrier_eV": 1.65, "interface_energy_J_per_m2": 1.28, "rough_electron_barrier_at_the_opposite_face_eV": 1.41, "k_mesh": [4, 4, 1], "largest_force_eV_per_angstrom": 0.091, "relaxation_settled": true, "thickest_mixed_layer_angstrom": 0.0, "contact_atoms": 60, "contact_atoms_over_3.6_angstrom_from_the_semiconductors": 45, "structure_from_the_learned_potential": {"lattice_angstrom": [[-1.594, 8.284, 0.0], [-6.377, -5.523, 0.0], [-1.956, -0.252, 37.401]], "species": ["Ni", "Ni", "Ni", "Ni", "Ni", "Ni", "Ni", "Ni", "Ni", "Y", "Y", "Y", "Ni", "Ni", "Ni", "Ni", "N", "N", "N", "N", "N", "N", "N", "Ga", "Ga", "Ga", "Ga", "Ga", "Ga", "Ga", "N", "N", "N", "N", "N", "N", "N", "Ga", "Ga", "Ga", "Ga", "Ga", "Ga", "Ga", "N", "N", "N", "N", "N", "N", "N", "Ga", "Ga", "Ga", "Ga", "Ga", "Ga", "Ga", "N", "N", "N", "N", "N", "N", "N", "Ga", "Ga", "Ga", "Ga", "Ga", "Ga", "Ga", "N", "N", "N", "N", "N", "N", "N", "Ga", "Ga", "Ga", "Ga", "Ga", "Ga", "Ga", "N", "N", "N", "N", "N", "N", "N", "Ga", "Ga", "Ga", "Ga", "Ga", "Ga", "Ga", "N", "N", "N", "N", "N", "N", "N", "Ga", "Ga", "Ga", "Ga", "Ga", "Ga", "Ga", "Ga", "N", "Ga", "N", "N", "N", "N", "N", "Ga", "Ga", "Ga", "N", "Ga", "Ga", "Ga", "N", "N", "N", "N", "N", "Ga", "Ga", "Ga", "Ga", "Ga", "Ga", "N", "N", "Y", "Ni", "Ni", "Ni", "Ni", "Y", "Y", "Y", "Ni", "Ni", "Ni", "Ni", "Ni", "Ni", "Ni", "Ni", "Ni", "Y", "Y", "Y", "Ni", "Ni", "Ni", "Ni", "Ni", "Ni", "Ni", "Ni", "Ni", "Ni", "Ni", "Ni", "Ni", "Ni", "Ni", "Y", "Y", "Y", "Ni", "Ni", "Ni", "Ni", "Ni", "Ni"], "cartesian_positions_angstrom": [[-6.783, 0.743, -14.606], [-1.221, 3.942, -14.483], [-2.772, 5.758, -14.478], [-2.813, -0.695, -14.496], [-3.585, -2.947, -14.475], [-6.004, -3.408, -14.485], [-2.023, 1.614, -14.468], [-4.389, 1.198, -14.452], [-5.952, 3.059, -14.447], [-0.217, -0.27, -12.867], [-5.485, -0.814, -12.738], [-3.635, 3.442, -12.586], [-0.985, 2.482, -12.544], [-2.437, -2.066, -12.524], [-2.948, 0.491, -12.497], [-4.733, -3.457, -12.477], [-3.242, 5.503, -10.83], [-6.313, -0.009, -10.734], [-1.627, 2.783, -10.769], [-4.802, -2.733, -10.701], [-4.739, 2.793, -10.675], [-3.2, -0.002, -10.677], [-7.951, 2.718, -10.634], [-1.57, 4.651, -10.158], [-6.315, 1.831, -10.097], [-6.389, -3.707, -10.075], [-1.591, -0.946, -10.051], [-4.808, 4.616, -10.01], [-3.186, 1.838, -10.008], [-4.767, -0.915, -9.94], [-1.603, 4.612, -8.165], [-6.36, 1.837, -8.114], [-6.381, -3.672, -8.112], [-1.6, -0.934, -8.099], [-4.787, 4.61, -8.074], [-3.174, 1.838, -8.073], [-4.775, -0.923, -8.038], [-7.962, 2.758, -7.492], [-1.585, 2.783, -7.473], [-6.396, 0.01, -7.468], [-4.783, 2.756, -7.459], [-3.181, 5.517, -7.46], [-4.792, -2.772, -7.436], [-3.169, 0.001, -7.431], [-4.784, -2.764, -5.495], [-6.382, -0.0, -5.514], [-3.184, 0.0, -5.492], [-4.781, 2.761, -5.506], [0.001, 0.0, -5.526], [-1.591, 2.768, -5.517], [-3.184, 5.52, -5.51], [-6.38, -3.686, -4.871], [-1.592, 4.603, -4.866], [-4.786, -0.918, -4.869], [-6.378, 1.843, -4.873], [-1.586, -0.921, -4.869], [-3.184, 1.846, -4.869], [-4.779, 4.601, -4.868], [-6.377, -3.682, -2.917], [-1.594, 4.602, -2.917], [-4.783, -0.92, -2.917], [-6.377, 1.841, -2.917], [-1.594, -0.92, -2.917], [-3.188, 1.841, -2.917], [-4.783, 4.602, -2.917], [-4.783, -2.761, -2.277], [-6.377, 0.0, -2.277], [-3.188, 0.0, -2.277], [-4.783, 2.761, -2.277], [0.0, 0.0, -2.277], [-1.594, 2.761, -2.277], [-3.188, 5.522, -2.277], [-4.783, -2.761, -0.32], [-6.377, 0.0, -0.32], [-3.188, 0.0, -0.32], [-4.783, 2.761, -0.32], [0.0, 0.0, -0.32], [-1.594, 2.761, -0.32], [-3.188, 5.522, -0.32], [-6.377, -3.682, 0.32], [-1.594, 4.602, 0.32], [-4.783, -0.92, 0.32], [-6.377, 1.841, 0.32], [-1.594, -0.92, 0.32], [-3.188, 1.841, 0.32], [-4.783, 4.602, 0.32], [-6.377, -3.682, 2.277], [-1.594, 4.602, 2.277], [-4.783, -0.92, 2.277], [-6.377, 1.841, 2.277], [-1.594, -0.92, 2.277], [-3.188, 1.841, 2.277], [-4.783, 4.602, 2.277], [-4.783, -2.761, 2.917], [-6.377, 0.0, 2.917], [-3.188, 0.0, 2.917], [-4.783, 2.761, 2.917], [0.0, 0.0, 2.917], [-1.594, 2.761, 2.917], [-3.188, 5.522, 2.917], [-4.789, -2.768, 4.874], [-6.392, 0.004, 4.876], [-3.196, 0.005, 4.948], [-4.784, 2.76, 4.908], [0.02, 0.006, 4.877], [-1.598, 2.762, 4.912], [-3.186, 5.507, 4.879], [-6.373, -3.684, 5.519], [-1.589, 4.61, 5.53], [-4.836, -0.943, 5.473], [-6.377, 1.829, 5.528], [-1.549, -0.94, 5.444], [-3.192, 1.871, 5.453], [-4.79, 4.612, 5.507], [-3.187, -0.068, 7.675], [-4.788, 4.617, 7.453], [-4.917, 2.845, 8.164], [-1.562, -0.927, 7.414], [-6.366, -3.66, 7.468], [-6.392, 1.826, 7.485], [-4.822, -0.929, 7.465], [-1.574, 4.623, 7.491], [-3.191, 5.527, 8.087], [-6.38, -5.498, 8.108], [-4.773, -2.756, 8.149], [-3.204, 1.832, 7.768], [-6.37, 0.013, 8.218], [-1.496, 2.828, 8.17], [-3.265, 1.662, 9.933], [-3.222, 5.622, 9.974], [-7.938, 2.815, 9.996], [-4.737, -2.756, 10.056], [-6.34, -0.054, 10.182], [-1.647, 2.77, 10.155], [-1.717, 4.725, 10.806], [-1.373, -0.934, 10.86], [-6.283, -3.688, 10.87], [-6.475, 1.8, 10.906], [-4.723, 4.709, 10.886], [-4.78, -1.044, 11.028], [-3.101, 0.107, 11.016], [-4.834, 2.756, 10.177], [-2.498, 2.39, 12.5], [-3.257, 5.022, 12.974], [-1.527, 7.086, 12.998], [-4.551, -2.501, 13.074], [-6.569, -4.082, 13.202], [-2.659, -0.597, 13.49], [-5.623, 3.142, 13.606], [-6.747, -0.939, 13.55], [-3.1, 3.694, 15.05], [-4.742, 5.467, 15.068], [-3.945, 1.398, 15.068], [-1.574, 1.87, 15.112], [-2.372, 6.013, 15.065], [-6.418, -5.504, 15.131], [-5.555, -3.204, 15.171], [-6.34, 1.019, 15.21], [-4.717, -0.912, 15.22], [-7.129, -1.366, 17.16], [-2.363, -0.442, 17.155], [-5.559, 3.238, 17.187], [-4.444, -2.32, 17.089], [-7.724, 1.387, 17.084], [-2.915, 2.328, 17.042], [-6.62, -4.13, 17.092], [-3.41, 5.082, 17.045], [-4.985, 0.504, 17.087], [-5.551, -3.201, 19.035], [-2.359, 5.992, 19.043], [-3.949, 1.399, 19.038], [-1.57, 1.859, 19.029], [-4.741, 5.531, 19.024], [-6.346, 0.936, 19.022], [-4.746, -0.906, 19.034], [-7.946, 2.777, 19.031], [-3.152, 3.694, 19.009], [-7.141, -1.364, 20.939], [-2.361, -0.446, 20.918], [-5.549, 3.236, 20.974], [-4.469, -2.302, 20.974], [-7.628, 1.439, 20.982], [-2.896, 2.323, 20.977], [-6.605, -4.127, 20.982], [-3.456, 5.034, 20.968], [-5.027, 0.482, 20.98]]}, "structure_relaxed_in_r2scan": {"lattice_angstrom": [[-1.594, 8.284, 0.0], [-6.377, -5.523, 0.0], [-1.905, -0.16, 37.418]], "species": ["Ni", "Ni", "Ni", "Ni", "Ni", "Ni", "Ni", "Ni", "Ni", "Y", "Y", "Y", "Ni", "Ni", "Ni", "Ni", "N", "N", "N", "N", "N", "N", "N", "Ga", "Ga", "Ga", "Ga", "Ga", "Ga", "Ga", "N", "N", "N", "N", "N", "N", "N", "Ga", "Ga", "Ga", "Ga", "Ga", "Ga", "Ga", "N", "N", "N", "N", "N", "N", "N", "Ga", "Ga", "Ga", "Ga", "Ga", "Ga", "Ga", "N", "N", "N", "N", "N", "N", "N", "Ga", "Ga", "Ga", "Ga", "Ga", "Ga", "Ga", "N", "N", "N", "N", "N", "N", "N", "Ga", "Ga", "Ga", "Ga", "Ga", "Ga", "Ga", "N", "N", "N", "N", "N", "N", "N", "Ga", "Ga", "Ga", "Ga", "Ga", "Ga", "Ga", "N", "N", "N", "N", "N", "N", "N", "Ga", "Ga", "Ga", "Ga", "Ga", "Ga", "Ga", "Ga", "N", "Ga", "N", "N", "N", "N", "N", "Ga", "Ga", "Ga", "N", "Ga", "Ga", "Ga", "N", "N", "N", "N", "N", "Ga", "Ga", "Ga", "Ga", "Ga", "Ga", "N", "N", "Y", "Ni", "Ni", "Ni", "Ni", "Y", "Y", "Y", "Ni", "Ni", "Ni", "Ni", "Ni", "Ni", "Ni", "Ni", "Ni", "Y", "Y", "Y", "Ni", "Ni", "Ni", "Ni", "Ni", "Ni", "Ni", "Ni", "Ni", "Ni", "Ni", "Ni", "Ni", "Ni", "Ni", "Y", "Y", "Y", "Ni", "Ni", "Ni", "Ni", "Ni", "Ni"], "cartesian_positions_angstrom": [[-6.804, 0.756, -14.619], [-1.252, 3.957, -14.495], [-2.792, 5.773, -14.471], [-2.836, -0.68, -14.496], [-3.61, -2.922, -14.468], [-6.019, -3.387, -14.475], [-2.036, 1.627, -14.482], [-4.402, 1.215, -14.458], [-5.969, 3.074, -14.448], [-0.232, -0.256, -12.866], [-5.508, -0.795, -12.743], [-3.671, 3.449, -12.592], [-1.042, 2.501, -12.554], [-2.457, -2.07, -12.517], [-2.972, 0.503, -12.511], [-4.746, -3.449, -12.485], [-3.246, 5.513, -10.804], [-6.317, -0.012, -10.735], [-1.619, 2.78, -10.746], [-4.797, -2.737, -10.694], [-4.741, 2.801, -10.667], [-3.2, 0.001, -10.68], [-7.956, 2.721, -10.643], [-1.578, 4.652, -10.158], [-6.318, 1.832, -10.108], [-6.391, -3.698, -10.084], [-1.595, -0.943, -10.052], [-4.808, 4.623, -10.005], [-3.187, 1.838, -10.017], [-4.766, -0.916, -9.951], [-1.602, 4.615, -8.156], [-6.362, 1.839, -8.116], [-6.379, -3.674, -8.11], [-1.599, -0.929, -8.094], [-4.786, 4.611, -8.065], [-3.177, 1.838, -8.074], [-4.777, -0.922, -8.041], [-7.961, 2.759, -7.492], [-1.586, 2.781, -7.478], [-6.394, 0.011, -7.473], [-4.784, 2.756, -7.462], [-3.18, 5.52, -7.46], [-4.793, -2.771, -7.438], [-3.172, 0.002, -7.435], [-4.785, -2.763, -5.493], [-6.381, 0.001, -5.513], [-3.184, 0.001, -5.491], [-4.782, 2.761, -5.505], [0.002, 0.001, -5.522], [-1.591, 2.768, -5.516], [-3.184, 5.521, -5.505], [-6.381, -3.685, -4.873], [-1.592, 4.603, -4.868], [-4.786, -0.918, -4.871], [-6.379, 1.843, -4.875], [-1.587, -0.921, -4.871], [-3.185, 1.847, -4.872], [-4.781, 4.601, -4.87], [-6.377, -3.682, -2.917], [-1.594, 4.602, -2.917], [-4.783, -0.92, -2.917], [-6.377, 1.841, -2.917], [-1.594, -0.92, -2.917], [-3.188, 1.841, -2.917], [-4.783, 4.602, -2.917], [-4.783, -2.761, -2.277], [-6.377, 0.0, -2.277], [-3.188, 0.0, -2.277], [-4.783, 2.761, -2.277], [0.0, 0.0, -2.277], [-1.594, 2.761, -2.277], [-3.188, 5.522, -2.277], [-4.783, -2.761, -0.32], [-6.377, 0.0, -0.32], [-3.188, 0.0, -0.32], [-4.783, 2.761, -0.32], [0.0, 0.0, -0.32], [-1.594, 2.761, -0.32], [-3.188, 5.522, -0.32], [-6.377, -3.682, 0.32], [-1.594, 4.602, 0.32], [-4.783, -0.92, 0.32], [-6.377, 1.841, 0.32], [-1.594, -0.92, 0.32], [-3.188, 1.841, 0.32], [-4.783, 4.602, 0.32], [-6.377, -3.682, 2.277], [-1.594, 4.602, 2.277], [-4.783, -0.92, 2.277], [-6.377, 1.841, 2.277], [-1.594, -0.92, 2.277], [-3.188, 1.841, 2.277], [-4.783, 4.602, 2.277], [-4.783, -2.761, 2.917], [-6.377, 0.0, 2.917], [-3.188, 0.0, 2.917], [-4.783, 2.761, 2.917], [0.0, 0.0, 2.917], [-1.594, 2.761, 2.917], [-3.188, 5.522, 2.917], [-4.796, -2.774, 4.867], [-6.387, -0.022, 4.869], [-3.203, -0.007, 4.868], [-4.789, 2.732, 4.866], [0.001, -0.012, 4.867], [-1.612, 2.745, 4.87], [-3.19, 5.498, 4.869], [-6.398, -3.69, 5.51], [-1.592, 4.575, 5.528], [-4.793, -0.934, 5.517], [-6.381, 1.813, 5.514], [-1.605, -0.933, 5.477], [-3.198, 1.827, 5.538], [-4.798, 4.573, 5.486], [-3.189, -0.054, 8.105], [-4.807, 4.552, 7.421], [-4.82, 2.74, 8.136], [-1.611, -0.943, 7.406], [-6.418, -3.696, 7.458], [-6.386, 1.79, 7.468], [-4.797, -0.951, 7.472], [-1.588, 4.557, 7.496], [-3.219, 5.498, 8.01], [-6.395, -5.551, 8.05], [-4.798, -2.81, 8.077], [-3.21, 1.812, 7.511], [-6.372, -0.036, 8.16], [-1.622, 2.72, 8.19], [-3.386, 1.656, 10.775], [-3.235, 5.522, 9.911], [-7.999, 2.747, 9.954], [-4.789, -2.869, 9.991], [-6.354, -0.057, 10.175], [-1.674, 2.716, 10.214], [-1.706, 4.666, 10.656], [-1.512, -0.994, 10.717], [-6.343, -3.758, 10.785], [-6.491, 1.856, 10.8], [-4.747, 4.628, 10.778], [-4.704, -1.111, 10.784], [-3.177, -0.122, 10.056], [-4.86, 2.739, 10.102], [-2.018, 2.886, 12.85], [-3.303, 5.326, 12.9], [-1.647, 7.341, 12.916], [-4.487, -2.322, 13.004], [-6.337, -4.067, 13.17], [-2.667, -0.271, 13.471], [-5.41, 3.21, 13.508], [-6.341, -0.23, 13.076], [-3.131, 3.832, 15.122], [-4.696, 5.646, 15.017], [-3.917, 1.529, 15.182], [-1.531, 1.895, 15.22], [-2.312, 6.142, 14.986], [-6.325, -5.397, 15.119], [-5.5, -3.073, 15.097], [-6.285, 1.156, 15.245], [-4.706, -0.787, 15.181], [-7.095, -1.261, 17.018], [-2.331, -0.31, 17.14], [-5.496, 3.346, 17.159], [-4.403, -2.227, 17.059], [-7.722, 1.487, 17.076], [-2.853, 2.466, 17.077], [-6.5, -4.025, 17.082], [-3.363, 5.275, 17.032], [-4.98, 0.568, 17.1], [-5.502, -3.094, 19.037], [-2.319, 6.102, 19.046], [-3.913, 1.504, 19.041], [-1.515, 1.968, 19.019], [-4.703, 5.644, 19.018], [-6.315, 1.037, 19.018], [-4.71, -0.809, 19.028], [-7.898, 2.884, 19.037], [-3.11, 3.817, 18.998], [-7.098, -1.263, 20.919], [-2.326, -0.326, 20.919], [-5.508, 3.335, 20.971], [-4.417, -2.202, 20.989], [-7.591, 1.542, 21.001], [-2.84, 2.443, 20.98], [-6.563, -4.015, 20.996], [-3.424, 5.145, 20.977], [-4.997, 0.574, 20.983]]}}], "notes_on_the_results": {"notes": ["the search could add or remove atoms at the chemical potentials given, as if from a reservoir, and the interface energy includes what that gained; had the two crystals been their only source, with pure elements left over, the same cells would give 1.69 J/m², or less if those elements reacted in turn", "the learned potential has no spin; in r²SCAN the moments were started parallel, and some may have turned over; no other start was tried, though another order may lie lower, and the real crystal may be antiferromagnetic or nonmagnetic"]}, "run_times": ["structure search with the learned potential PET-MAD (186 atoms): 1,181 s on 16 vCPUs (AMD EPYC).", "r²SCAN relaxation in our DFT code (186 atoms): 1,322 s on 16 vCPUs (Intel Xeon).", "r²SCAN single point in our DFT code (186 atoms): 3,330 s on 60 vCPUs (Intel Xeon).", "r²SCAN relaxation of the bulk contact, strained and unstrained, in our DFT code (6 atoms): 53 s on 4 vCPUs (AMD EPYC)."]}